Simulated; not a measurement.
{"material": "HfO2 with Zr on 25% of the cation sites, stress-free", "wanted": "its permittivity, stiffness and piezoelectric constants", "series": ["HfO2 with 8 X on cation sites, in a cell of 32 formula units, stress-free: the element X changes", "HfO2 with n Zr on cation sites, in a cell of 32 formula units, stress-free: the number n changes", "HfO2 with 8 Zr on cation sites, in a cell of 32 formula units, stress-free: the dopants' arrangement changes"], "method": "Plane-wave PAW DFT in our DFT code, at 0 K, in a neutral periodic cell of 32 formula units, Hf24Zr8O64, with a smooth cutoff centred at 570 eV (510 in HSE06). Structures were searched with the learned potential PET-MAD, and relaxed on the forces of r²SCAN+rVV10. The cations are in one fixed quasi-random arrangement. The search for the tetragonal phase leans against forms in which Hf and Zr lose their eighth bond, so such a form can lie lower. The cell's edges are relaxed and its angles held, but for the monoclinic one. Values in r²SCAN, PBEsol, LDA and HSE06 are each relaxed again in that functional, on its own lattice. Gaps are between the last filled and the first empty level on four k-points that include Γ, after a search for lower electronic states. Optical permittivities and Born charges are by perturbation theory, on k-points that our DFT code refines. The ions' harmonic response, the stiffness and the Berry phases are by finite differences on the k-point (¼, ¼, ¼), and in HSE06 on those four points.", "definitions": "Permittivities are relative and at fixed strain, stiffnesses are at fixed field, and piezoelectric constants are the proper ones. All are those of one domain, with no part from moving walls, hopping defects or a change of phase. Axes 1, 2 and 3 are x, y and z, which lie along or near each cell's a, b and c. In the polar phase a is the long axis, and c points along the polarisation as counted from the fluorite structure. The tetragonal phase has a cell like the fluorite's, and its fourfold axis is that of its largest shift, which is usually a. d33f is along c, with the plane across it clamped. A mean is a third of the trace. The effective polar frequency is that at which one vibration with all the Born charges' strength would give the ions' part of the permittivity. The shifts are means along axis 3, for a field or a strain along it, and linearity is tested only there. Coordinations are Hoppe's effective ones.", "known_errors": ["Mean errors of r²SCAN+rVV10 against measurements at room temperature, with marks that were set beforehand: monoclinic and polar fluorites' static permittivity, 17% on 4 values (mark 25%); bulk yttria-stabilised zirconia's static permittivity, 21% on 4 values (mark 20%) and 44% on 1 change with doping, which misses; doped tetragonal and cubic films' static permittivity, 41% on 6 values (mark 25%), which misses; yttria-stabilised zirconia's optical permittivity, 9% on 1 value (mark 10%).", "For HfO2 and its alloys alone, the sizes were off by these amounts: static permittivity −31 to +145% (8 values).", "For ZrO2 and its alloys alone, the sizes were off by these amounts: static permittivity −11 to +27% (6 values); optical permittivity +9% (1 value).", "Laboratories differ by up to about half on these permittivities. Stiffnesses, piezoelectric constants, strained films and uncompensated vacancies weren't checked against measurements.", "Against denser k-meshes, in one or two doped cells, the semilocal permittivities, stiffnesses and e33 moved by 0.2% at most, and the shears' e by under 2%, but the one k-point splits tetragonal HfO2's two equal principal values by up to 6%.", "In 16 polar cells VASP, along our DFT code's patterns of shifts, differed on average by 2.9% in the ions' part of ε33, 3.7% in e33 and 0.6% in C33.", "In 3 doped hafnias, the standard deviation between two or three quasi-random arrangements was 0 to 2% in the monoclinic phase's mean static permittivity, 1 to 5% in the polar one's, 18 to 39% in the tetragonal one's and 7 to 43% in e33.", "In 5 doped zirconias, the standard deviation between two or three quasi-random arrangements was 0 to 1% in the monoclinic phase's mean static permittivity, 1 to 10% in the polar one's, 2 to 7% in the tetragonal one's and 3 to 32% in e33."], "doubts": ["Some of these results are doubtful; see the notes after them."], "phases": {"polar orthorhombic (Pca2₁)": {"mean_static_permittivity": {"r²SCAN+rVV10": 21.9, "r²SCAN": 22.6, "PBEsol": 23.2, "LDA": 21.9, "HSE06": 21.7}, "static_permittivity_11_22_33": {"r²SCAN+rVV10": [19.4, 23.8, 22.5], "r²SCAN": [19.8, 24.7, 23.2], "PBEsol": [20.6, 25.7, 23.4], "LDA": [19.5, 24.3, 21.9], "HSE06": [19.0, 23.6, 22.5]}, "mean_optical_permittivity": {"r²SCAN+rVV10": 4.82, "r²SCAN": 4.79, "PBEsol": 5.23, "LDA": 5.25, "HSE06": 4.49}, "e33_C_per_m2": {"r²SCAN+rVV10": -1.46, "r²SCAN": -1.32, "PBEsol": -1.39, "LDA": -1.54, "HSE06": -1.32}, "e31_C_per_m2": {"r²SCAN+rVV10": -1.58, "r²SCAN": -1.84, "PBEsol": -1.53, "LDA": -1.25, "HSE06": -1.87}, "e32_C_per_m2": {"r²SCAN+rVV10": -1.54, "r²SCAN": -1.55, "PBEsol": -1.49, "LDA": -1.44, "HSE06": -1.49}, "e15_C_per_m2": {"r²SCAN+rVV10": -0.24, "r²SCAN": -0.29, "PBEsol": -0.23, "LDA": -0.17, "HSE06": -0.31}, "e24_C_per_m2": {"r²SCAN+rVV10": 0.66, "r²SCAN": 0.66, "PBEsol": 0.71, "LDA": 0.73, "HSE06": 0.57}, "d33_pm_per_V": {"r²SCAN+rVV10": -2.2, "r²SCAN": -1.7, "PBEsol": -2.1, "LDA": -2.8, "HSE06": -1.7}, "d31_pm_per_V": {"r²SCAN+rVV10": -2.4, "r²SCAN": -3.6, "PBEsol": -2.5, "LDA": -1.2, "HSE06": -3.8}, "d32_pm_per_V": {"r²SCAN+rVV10": -2.1, "r²SCAN": -2.0, "PBEsol": -2.1, "LDA": -2.0, "HSE06": -1.7}, "d15_pm_per_V": {"r²SCAN+rVV10": -2.4, "r²SCAN": -3.2, "PBEsol": -2.6, "LDA": -1.7, "HSE06": -3.4}, "d24_pm_per_V": {"r²SCAN+rVV10": 6.9, "r²SCAN": 6.9, "PBEsol": 7.9, "LDA": 7.7, "HSE06": 5.8}, "d33f_pm_per_V": {"r²SCAN+rVV10": -3.65, "r²SCAN": -3.28, "PBEsol": -3.62, "LDA": -3.89, "HSE06": -3.21}, "C11_C22_C33_GPa": {"r²SCAN+rVV10": [405, 412, 399], "r²SCAN": [382, 411, 403], "PBEsol": [389, 394, 383], "LDA": [426, 413, 396], "HSE06": [378, 420, 411]}, "C23_C13_C12_GPa": {"r²SCAN+rVV10": [133, 118, 157], "r²SCAN": [132, 110, 146], "PBEsol": [130, 118, 153], "LDA": [139, 134, 172], "HSE06": [133, 107, 144]}, "C44_C55_C66_GPa": {"r²SCAN+rVV10": [96, 98, 139], "r²SCAN": [95, 92, 134], "PBEsol": [89, 91, 131], "LDA": [94, 100, 142], "HSE06": [98, 91, 133]}, "Hill_bulk_and_shear_moduli_GPa": {"r²SCAN+rVV10": [226, 119], "r²SCAN": [219, 116], "PBEsol": [218, 111], "LDA": [236, 118], "HSE06": [219, 117]}, "gap_eV": {"r²SCAN+rVV10": 4.68, "r²SCAN": 4.67, "PBEsol": 4.12, "LDA": 4.14, "HSE06": 5.84}, "lattice_constants_A": {"r²SCAN+rVV10": [5.241, 5.029, 5.053], "r²SCAN": [5.257, 5.04, 5.069], "PBEsol": [5.235, 5.026, 5.049], "LDA": [5.19, 4.987, 5.005], "HSE06": [5.25, 5.04, 5.067]}, "what_explains_them_in_r²SCAN+rVV10": {"volume_per_cation_site_A3": 33.3, "density_g_per_cm3": 9.41, "by_element": {"Zr": {"coordination": 6.8, "bond_A": 2.145, "bader_charge_e": 2.69, "mean_born_charge_e": 5.31, "shift_against_O_pm_per_MV_per_cm": 0.76, "shift_against_O_pm_per_percent_of_strain": -1.13}, "Hf": {"coordination": 6.8, "bond_A": 2.133, "bader_charge_e": 2.73, "mean_born_charge_e": 5.23, "shift_against_O_pm_per_MV_per_cm": 0.69, "shift_against_O_pm_per_percent_of_strain": -1.04}, "O": {"coordination": 3.4, "bond_A": 2.134, "bader_charge_e": -1.36, "mean_born_charge_e": -2.62}}, "anions'_mean_polar_shift_A": 0.288, "effective_polar_frequency_per_cm": 311, "ions'_part_of_the_permittivity_33": {"linear": 17.7, "between fields of ±1 MV/cm": 17.7}, "with_the_ions_clamped": {"e33_C_per_m2": 0.63, "C33_GPa": 447}, "ions'_part_of_e33_C_per_m2": {"linear": -2.09, "between strains of ±0.5%": -2.09}}}, "tetragonal (P4₂/nmc)": {"mean_static_permittivity": {"r²SCAN+rVV10": 68.9, "r²SCAN": 96.0, "PBEsol": 72.9, "LDA": 50.6, "HSE06": 71.1}, "static_permittivity's_principal_values": {"r²SCAN+rVV10": [17.2, 92.6, 96.9], "r²SCAN": [17.1, 130.4, 140.6], "PBEsol": [18.4, 97.5, 102.7], "LDA": [18.6, 65.5, 67.6], "HSE06": [17.5, 97.4, 98.3]}, "mean_optical_permittivity": {"r²SCAN+rVV10": 4.85, "r²SCAN": 4.82, "PBEsol": 5.28, "LDA": 5.32, "HSE06": 4.54}, "Hill_bulk_and_shear_moduli_GPa": {"r²SCAN+rVV10": [206, 75]}, "gap_eV": {"r²SCAN+rVV10": 4.98, "r²SCAN": 4.99, "PBEsol": 4.37, "LDA": 4.29, "HSE06": 6.12}, "lattice_constants_A": {"r²SCAN+rVV10": [5.184, 5.055, 5.055], "r²SCAN": [5.207, 5.067, 5.067], "PBEsol": [5.17, 5.051, 5.051], "LDA": [5.104, 5.01, 5.01], "HSE06": [5.19, 5.062, 5.062]}, "share_of_Hf_and_Zr_with_eight_bonds_of_those_that_vacancies_allow": {"r²SCAN+rVV10": 1.0, "r²SCAN": 1.0, "PBEsol": 1.0, "LDA": 1.0, "HSE06": 1.0}, "what_explains_them_in_r²SCAN+rVV10": {"volume_per_cation_site_A3": 33.11, "density_g_per_cm3": 9.461, "by_element": {"Zr": {"coordination": 6.7, "bond_A": 2.153, "bader_charge_e": 2.7, "mean_born_charge_e": 5.38, "shift_against_O_pm_per_MV_per_cm": 3.27}, "Hf": {"coordination": 6.6, "bond_A": 2.141, "bader_charge_e": 2.74, "mean_born_charge_e": 5.3, "shift_against_O_pm_per_MV_per_cm": 3.63}, "O": {"coordination": 3.3, "bond_A": 2.144, "bader_charge_e": -1.36, "mean_born_charge_e": -2.66}}, "anions'_mean_tetragonal_shift_along_a_b_c_A": [0.27, 0.0, 0.0], "effective_polar_frequency_per_cm": 162, "ions'_part_of_the_permittivity_33": {"linear": 89.7, "between fields of ±1 MV/cm": 87.7}}}, "monoclinic (P2₁/c)": {"mean_static_permittivity": {"r²SCAN+rVV10": 17.9, "r²SCAN": 18.2, "PBEsol": 18.8, "LDA": 18.0, "HSE06": 17.5}, "static_permittivity's_principal_values": {"r²SCAN+rVV10": [14.6, 18.6, 20.4], "r²SCAN": [15.0, 18.9, 20.8], "PBEsol": [15.4, 19.4, 21.6], "LDA": [14.6, 18.6, 20.6], "HSE06": [14.7, 18.0, 19.8]}, "mean_optical_permittivity": {"r²SCAN+rVV10": 4.66, "r²SCAN": 4.63, "PBEsol": 5.04, "LDA": 5.06, "HSE06": 4.33}, "Hill_bulk_and_shear_moduli_GPa": {"r²SCAN+rVV10": [186, 102]}, "gap_eV": {"r²SCAN+rVV10": 4.4, "r²SCAN": 4.4, "PBEsol": 3.81, "LDA": 3.81, "HSE06": 5.54}, "lattice_constants_A": {"r²SCAN+rVV10": [5.268, 5.1, 5.196], "r²SCAN": [5.303, 5.123, 5.192], "PBEsol": [5.28, 5.107, 5.182], "LDA": [5.221, 5.057, 5.152], "HSE06": [5.307, 5.133, 5.18]}, "what_explains_them_in_r²SCAN+rVV10": {"angles_deg": [90.0, 90.0, 99.2], "volume_per_cation_site_A3": 34.44, "density_g_per_cm3": 9.097, "by_element": {"Zr": {"coordination": 6.7, "bond_A": 2.139, "bader_charge_e": 2.68, "mean_born_charge_e": 5.23, "shift_against_O_pm_per_MV_per_cm": 0.52}, "Hf": {"coordination": 6.7, "bond_A": 2.127, "bader_charge_e": 2.72, "mean_born_charge_e": 5.16, "shift_against_O_pm_per_MV_per_cm": 0.5}, "O": {"coordination": 3.4, "bond_A": 2.131, "bader_charge_e": -1.36, "mean_born_charge_e": -2.59}}, "effective_polar_frequency_per_cm": 348, "ions'_part_of_the_permittivity_33": {"linear": 13.9, "between fields of ±1 MV/cm": 13.9}}}}, "changes": {"from": "HfO2, stress-free", "the polar phase's mean static permittivity": {"r²SCAN+rVV10": 1.0, "r²SCAN": 1.0, "PBEsol": 0.9, "LDA": 0.8, "HSE06": 0.9, "methods_agree_on_the_sign": "yes"}, "the polar phase's e33, in C/m²": {"r²SCAN+rVV10": -0.06, "r²SCAN": -0.05, "PBEsol": -0.05, "LDA": -0.07, "HSE06": -0.02, "methods_agree_on_the_sign": "yes"}, "the polar phase's d33 with its plane clamped, in pm/V": {"r²SCAN+rVV10": -0.23, "r²SCAN": -0.18, "PBEsol": -0.2, "LDA": -0.25, "HSE06": -0.1, "methods_agree_on_the_sign": "yes"}, "the tetragonal phase's mean static permittivity": {"r²SCAN+rVV10": -10.7, "r²SCAN": -26.1, "PBEsol": -12.5, "LDA": -5.6, "HSE06": -10.2, "methods_agree_on_the_sign": "yes"}, "the monoclinic phase's mean static permittivity": {"r²SCAN+rVV10": 0.6, "r²SCAN": 0.6, "PBEsol": 0.6, "LDA": 0.5, "HSE06": 0.5, "methods_agree_on_the_sign": "yes"}}, "r²SCAN+rVV10_structure_of_the_polar_phase": {"cell_A": [[10.481, 0.0, 0.0], [0.0, 10.059, 0.0], [0.0, 0.0, 10.106]], "fractional_positions": {"Zr": "0.9841 0.9917 0.0003; 0.7661 0.4917 0.7504; 0.5159 0.7591 0.7509; 0.4845 0.4915 0.5000; 0.5158 0.2579 0.2502; 0.2652 0.4916 0.7502; 0.2655 0.4922 0.2499; 0.2346 0.2582 0.0002", "Hf": "0.9837 0.9913 0.5000; 0.0160 0.7591 0.7500; 0.0161 0.7587 0.2501; 0.9838 0.4910 0.0003; 0.9836 0.4912 0.4997; 0.0159 0.2587 0.7493; 0.0158 0.2586 0.2504; 0.7663 0.9914 0.7498; 0.7664 0.9911 0.2501; 0.7342 0.7590 0.0006; 0.7342 0.7592 0.4996; 0.7666 0.4911 0.2496; 0.7335 0.2586 0.9995; 0.7342 0.2581 0.4998; 0.4838 0.9909 0.0002; 0.4841 0.9908 0.5003; 0.5168 0.7590 0.2498; 0.4844 0.4914 0.0001; 0.5162 0.2583 0.7495; 0.2662 0.9914 0.7497; 0.2663 0.9903 0.2510; 0.2336 0.7591 0.0004; 0.2333 0.7594 0.5005; 0.2335 0.2582 0.4997", "O": "0.8665 0.8544 0.8742; 0.8832 0.8548 0.6246; 0.8673 0.8548 0.3747; 0.8826 0.8542 0.1252; 0.9357 0.5893 0.8191; 0.8166 0.5895 0.5672; 0.9348 0.5888 0.3181; 0.8163 0.5892 0.0683; 0.8673 0.3543 0.8750; 0.8837 0.3545 0.6240; 0.8668 0.3548 0.3746; 0.8830 0.3547 0.1248; 0.9335 0.0893 0.8173; 0.8161 0.0889 0.5682; 0.9343 0.0887 0.3185; 0.8148 0.0893 0.0692; 0.6176 0.8962 0.8756; 0.6336 0.8957 0.6245; 0.6172 0.8947 0.3750; 0.6330 0.8953 0.1252; 0.6854 0.6616 0.8197; 0.5673 0.6613 0.5684; 0.6847 0.6609 0.3182; 0.5663 0.6613 0.0682; 0.6162 0.3940 0.8750; 0.6336 0.3931 0.6248; 0.6184 0.3947 0.3743; 0.6340 0.3954 0.1241; 0.6841 0.1608 0.8178; 0.5659 0.1604 0.5681; 0.6848 0.1598 0.3191; 0.5659 0.1606 0.0671; 0.3663 0.8562 0.8758; 0.3825 0.8557 0.6249; 0.3672 0.8541 0.3753; 0.3833 0.8546 0.1253; 0.4358 0.5885 0.8185; 0.3163 0.5903 0.5678; 0.4350 0.5893 0.3168; 0.3163 0.5894 0.0660; 0.3678 0.3550 0.8743; 0.3828 0.3537 0.6244; 0.3662 0.3546 0.3748; 0.3839 0.3562 0.1241; 0.4336 0.0894 0.8191; 0.3160 0.0889 0.5683; 0.4344 0.0875 0.3191; 0.3160 0.0883 0.0701; 0.1172 0.8946 0.8746; 0.1327 0.8952 0.6251; 0.1169 0.8952 0.3754; 0.1338 0.8941 0.1260; 0.1847 0.6622 0.8188; 0.0663 0.6603 0.5693; 0.1840 0.6620 0.3195; 0.0664 0.6603 0.0694; 0.1158 0.3946 0.8747; 0.1327 0.3941 0.6241; 0.1159 0.3940 0.3752; 0.1320 0.3949 0.1247; 0.1831 0.1602 0.8176; 0.0660 0.1603 0.5682; 0.1843 0.1605 0.3181; 0.0651 0.1609 0.0697"}}, "notes_on_the_results": {"doubts": ["The methods disagree widely on the tetragonal phase's mean static permittivity: from 50.6 to 96.0."]}, "run_times": ["one phase's search with PET-MAD, and its r²SCAN+rVV10 relaxations in our DFT code, 3 runs (96 atoms): 69 to 107 s each on 4 vCPUs (AMD EPYC).", "one phase's search with PET-MAD, and its r²SCAN+rVV10 relaxations in our DFT code, 3 runs (96 atoms): 49 to 87 s each on 8 vCPUs (AMD EPYC).", "r²SCAN+rVV10 relaxations and responses to fields and strains, for 3 phases, in our DFT code (96 atoms): 4,768 s on 8 vCPUs (AMD EPYC).", "the phases relaxed again in r²SCAN, in our DFT code, with steps from PET-MAD (96 atoms): 216 s on 4 vCPUs (AMD EPYC).", "r²SCAN relaxations and responses to fields and strains, for 3 phases, in our DFT code (96 atoms): 2,549 s on 8 vCPUs (AMD EPYC).", "the phases relaxed again in PBEsol, in our DFT code, with steps from PET-MAD (96 atoms): 133 s on 4 vCPUs (AMD EPYC).", "PBEsol relaxations and responses to fields and strains, for 3 phases, in our DFT code (96 atoms): 1,929 s on 8 vCPUs (AMD EPYC).", "the phases relaxed again in LDA, in our DFT code, with steps from PET-MAD (96 atoms): 166 s on 4 vCPUs (AMD EPYC).", "LDA relaxations and responses to fields and strains, for 3 phases, in our DFT code (96 atoms): 1,686 s on 8 vCPUs (AMD EPYC).", "HSE06 relaxations and responses to fields and strains, for 3 phases, in our DFT code (96 atoms): 442 s on one H200."]}